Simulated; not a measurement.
{"formula": "Mo2CrFe3", "space_group": "R-3m", "property": "magnetic ground state among collinear orders", "method": {"name": "r²SCAN", "program": "dft", "known_error": "On metals of V to Ni other than oxides and halides in our tests, it told rightly whether a magnet has a net moment or is an antiferromagnet in 82 of 96, made strong magnets' net moments 14% too large on average, and gave moments to 13 of 22 that have no magnetic order. Its competing phases and elements may have used any of our builds. Put on one zero, their energies agreed within 0.13 meV per atom in nine of ten, but about one magnetic run in fifty ended in another state."}, "notes": ["The moments are spins alone, and a site's is that within a sphere whose radius is about 0.4 of its atom's shortest bond.", "r²SCAN puts the magnetic metals Cr, Fe and Co too low in energy beside many of their compounds, so one that has been made can seem unstable, most of all where that element is among its competing phases.", "Plain r²SCAN's moments in the antiferromagnetic metals that we tested were about right where the measured ones are large, but 1 to 2 μB too high where those are about 2 μB or less. Plain r²SCAN also gives moments, small or large, to many metals that have no magnetic order."], "caution": "Some of these results are doubtful; see the notes after them.", "values": {"magnetic_order": "antiferromagnetic", "kind_of_order_is_decided_in_this_method": false, "net_moment_μB_per_formula_unit": 0.0, "site_moments_μB": {"Mo": [0.14, -0.14, 0.1, -0.1], "Cr": [1.42, -1.42], "Fe": [2.4, -2.4]}, "list_of_orders": [{"order": "Cr opposed to Fe (spins opposed in all of the Cr–Fe pairs at 2.40 Å, none of the Fe–Fe pairs at 2.40 Å and none at 4.15 Å) (2.0 μB on Cr)", "energy_meV_per_magnetic_atom": 0}, {"order": "the ground state's order (spins opposed in half of the Cr–Fe pairs at 2.40 Å, none of the Fe–Fe pairs at 2.40 Å and half at 4.15 Å)", "energy_meV_per_magnetic_atom": 12.2}, {"order": "spins opposed in 1/6 of the Cr–Fe pairs at 2.40 Å, 1/3 of the Fe–Fe pairs at 2.40 Å and half at 4.15 Å (0.5 μB on Cr)", "energy_meV_per_magnetic_atom": 68}]}, "structure": {"cell": {"a": 4.766, "c": 11.776}, "sites": [["Mo", "6c", 0, 0, 0.3741], ["Cr", "3a", 0, 0, 0], ["Fe", "9d", 0.5, 0, 0.5]], "relaxed_in": "r²SCAN", "starting_structure": "a calculated one from the Alexandria database"}, "ground_state": {"method": "r²SCAN", "program": "dft", "energy_above_hull_meV_per_atom": 199}, "notes_on_the_results": {"notes": ["By their coarse meshes of k-points, the list's energies can be several meV off.", "The magnetic order is undecided, since the lowest states are too close to rank with confidence. One of them has a net moment of 5.1 μB per formula unit, and the values are for another. Spins are opposed in half of the Cr–Fe pairs at 2.40 Å. The spins form (001) layers 2.0 Å apart, two up and two down.", "This is the lowest state found from 15 collinear starts. The list's distances and energies, per Cr or Fe atom, are from rougher runs with fewer k-points, on the structure relaxed from parallel spins. With the two compared states relaxed and with the full k-points, this state lies 2.1 meV per Cr or Fe atom below the state that parallel spins led to. The order that is lowest in the list ends 2.1 meV per Cr or Fe atom above this one. Some spins of a parallel start turned over by themselves, so there is no relaxed parallel state to compare with. The list leaves out further states, from +83 up.", "In its magnetic order, a distortion shifts atoms by up to 0.08 Å, which is averaged out in the structure that is given."]}}